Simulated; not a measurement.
{"material": "amorphous Hf₀.₉Nd₀.₁O₁.₉₅ on GaN", "family": "amorphous insulators on GaN and silicon carbide", "design": {"channel": "GaN", "host": "Hf", "guest": "Nd", "share": 0.1, "nitrogen": 0}, "what": "band alignment of amorphous Hf₀.₉Nd₀.₁O₁.₉₅ on GaN(0001)", "method": "The line-up is the mean of 10 stacks in r²SCAN, and the insulator's edges are the median of 6 vibrating cells in dielectric-dependent PBE0. All were quenched with the learned potential PET-MAD. The channel's edges are HSE06's, with spin–orbit coupling. The code is our DFT code, but for the channel's lattice and spin–orbit shift and the permittivity, which are VASP's. The interfaces are abrupt, with no interlayer. A stack has a gap if r²SCAN gives it over 0.3 eV at its one k-point. The others are averaged in, and the barriers are unsound if they are the majority. The optical permittivity is from r²SCAN in VASP.", "check_against_measurements": {"summary": "Barriers for holes were compared with 18 photoemission values from three groups, mostly of simple oxides on GaN. A change of insulator within one group's values was 0.63 eV off, against 1.03 eV for predicting no change, but among the metal oxides alone it was hardly better than predicting no change. Barriers for electrons failed the same check (1.6 eV off, no better than no change), and oxynitrides, the interface's own dipole and the other properties are unchecked.", "properties": {"barrier for holes": {"bar": "missed, with an error in a change of 0.63 eV, where 0.5 was allowed and predicting no change gives 1.03", "least_change_taken_as_resolved": "0.65 eV"}}, "failed": {"barrier for electrons": "an error in a change of 1.63 eV, against a bar of 0.50 and 1.60 for predicting no change"}}, "known_limit": "Against 12 measured cases on GaN and SiC, ten of this method's conduction edges were within about 0.8 eV, as often high as low. MgO's was about 3 eV too low, and that of an oxide of Al and Ti 1.5 eV too high. So a change in the barrier for electrons between insulators was no better than predicting none. Where our DFT code holds a lanthanide's 4f shell in the core, it uses pslibrary's PAW files with an added f projector. That projector was set by agreement with VASP, so a repeat in VASP isn't wholly independent.", "caveats": ["The learned potential treated Nd as La. DFT has Nd with its 4f shell in the core, so the edges leave out any 4f levels.", "By our own rule, a cell is partly crystallised if its cations' strongest Bragg peak is over half a perfect crystal's. Glassy ones have 0.15 to 0.4 of it, and some lie between.", "The hybrid's gaps of these glasses can miss those of real films by about 2 eV either way. Silica's is 9.9 eV against a measured 8.9 (Afanas'ev and Stesmans, 2000), and MgO's barriers on GaN are 2.3 eV for holes and 0.1 for electrons, against a measured 1.2 and 2.8 (Supardan and colleagues, 2019)."], "against_photoemission": "This very pair wasn't compared. In the check's HfO₂ on GaN, the barrier for holes is 0.31 eV above the median of 2 series of measurements (whose values span 1.3 eV). This design may miss by another amount.", "percent_of_stacks_with_a_gap": 100.0, "channel_gap_ev": 3.154, "values": {"electron_barrier_ev": 1.837, "hole_barrier_ev": 1.132, "insulator_gap_ev": 6.124, "density_g_cm3": 8.697, "optical_permittivity": 4.081}, "standard_errors_of_sampling": {"electron_barrier_ev": 0.06, "hole_barrier_ev": 0.066, "insulator_gap_ev": 0.096, "density_g_cm3": 0.103, "optical_permittivity": 0.051}, "partly_crystallised_but_counted_with_the_rest": {"stacks": "1 of 10", "cells_of_the_glass": "0 of 6"}, "definitions": "The barrier for holes is the channel's valence edge less the insulator's, and that for electrons is the insulator's conduction edge less the channel's. By our own rule, the glass's valence edge passes over one filled level for every 20 anions, which in oxides usually puts it 0.2 to 0.7 eV under the highest, and with nitrogen can put it further. Its conduction edge passes over up to as many empty levels that are spread over fewer than ten atoms.", "run_times": ["r²SCAN and HSE06 on the channel's crystal in our DFT code (4 atoms): 11 s on 16 vCPUs (Intel Xeon).", "melt, quench and vibrations of the glass with PET-MAD, 6 runs (106 atoms): 1,720 to 1,969 s each on 4 vCPUs (AMD EPYC).", "r²SCAN relaxation of the glass in our DFT code, 6 runs (106 atoms): 198 to 349 s each on 16 vCPUs (AMD EPYC, Intel Xeon).", "levels of the glass in our DFT code, once with HSE06 and twice with dielectric-dependent PBE0, 6 runs (106 atoms): 651 to 879 s each on 16 vCPUs (AMD EPYC, Intel Xeon).", "melt and quench of the insulator on the channel with PET-MAD, 10 runs (283 atoms): 747 to 3,498 s each on 16 vCPUs (AMD EPYC, Intel Xeon).", "r²SCAN relaxation of the stack in our DFT code, 10 runs (373 atoms): 627 to 1,147 s each on 16 vCPUs (Intel Xeon)."]}